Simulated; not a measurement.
{"formula": "Eu2B5O9Br", "space_group": "Pnn2", "property": "surface energy and band edges", "of": {"face": "(1 1 0)", "terminations": ["half a plane of Br, with BO at 0.41 Å beneath it as cut", "half a plane of Br, with BO at 0.41 Å beneath it as cut"]}, "method": {"name": "r²SCAN on a slab, with HSE06 for the band edges that are marked so", "program": "dft"}, "notes": ["The cut leaves half of one plane on each side, and a face that ends in a whole plane can have very different values.", "The slab's two sides end in the same planes, but their atoms may lie differently, so its energy and stress are their means, and any pair of numbers has one for each.", "The slab is bare and stoichiometric. A learned potential (PET-OMat) chose its cut and starting positions, from which r²SCAN relaxed it, with its middle held.", "The remaining notes are on the crystal's structure and ground state.", "r²SCAN can make the volume of a compound of divalent Eu 5% too small.", "r²SCAN puts europium's filled 4f states too high, so the real gap may be much wider than r²SCAN's.", "r²SCAN can choose the wrong magnetic order, or give one to a crystal that really has none."], "caution": "Some of these results are doubtful; see the notes after them.", "values": {"mean_surface_energy_J_per_m2": null, "ionisation_energy_eV": null, "electron_affinity_eV": null}, "structure": {"cell": {"a": 11.377, "b": 11.508, "c": 6.48}, "sites": [["Eu", "4c", 0.0519, 0.2454, 0], ["Eu", "4c", 0.2376, 0.4665, 0.3444], ["B", "4c", 0.0015, 0.7502, 0.4687], ["B", "4c", 0.1734, 0.7248, 0.6963], ["B", "4c", 0.2006, 0.813, 0.3444], ["B", "4c", 0.2212, 0.2048, 0.5282], ["B", "4c", 0.2365, 0.0358, 0.3054], ["O", "4c", 0.0459, 0.715, 0.6533], ["O", "4c", 0.0725, 0.7924, 0.3158], ["O", "4c", 0.1158, 0.2622, 0.4249], ["O", "4c", 0.1799, 0.7535, 0.9143], ["O", "4c", 0.2125, 0.0763, 0.4977], ["O", "4c", 0.2282, 0.2214, 0.7479], ["O", "4c", 0.228, 0.8148, 0.5662], ["O", "4c", 0.2319, 0.9231, 0.244], ["O", "4c", 0.2318, 0.6122, 0.65], ["Br", "2a", 0, 0, 0.8669], ["Br", "2b", 0, 0.5, 0.1278]], "relaxed_in": "r²SCAN", "starting_structure": "a calculated one from the Materials Project", "slab": {"atoms": 204, "thickness_A": 24.3, "surface_cell": {"a": 6.48, "b": 16.18, "gamma": 90.0}}}, "ground_state": {"method": "r²SCAN", "program": "dft", "energy_above_hull_meV_per_atom": 0, "magnetic_order": "ferromagnetic"}, "notes_on_the_results": {"notes": ["The slab, or the cell that it's set against, may not have kept the crystal's state of spins and orbitals, since the slab has under a quarter of that cell's gap. So its figures are unreliable, and none is given as a value.", "The cut breaks 5.7 B–O (1.46 to 1.49 Å), 3.8 Eu–Br (3.07 to 3.10 Å) and 3.8 Eu–O (2.66 to 2.78 Å) bonds per nm², for the two new faces together."], "on_the_method": {"known_error": "None applies, since it gives no value."}}, "run_times": {"this_property": ["The learned potential PET-OMat, first guess at the structure, which DFT may not use (68 atoms): 13 s on 4 vCPUs (Intel Xeon).", "The learned potential PET-OMat, screening and relaxations of candidate slabs, 6 runs: from 10 s (at most 96 atoms) to 13 min (at most 200 atoms, 4 faces) on 16 vCPUs, summing to 29 min.", "r²SCAN single point, 19 runs (spin-polarised): from 37 s (68 atoms, 24 k-points) to 14 min (204 atoms, 8 k-points, cell with vacuum) on 16 vCPUs, summing to 99 min.", "r²SCAN single point, 9 runs (spin-polarised, cell with vacuum): from 11 min (136 atoms, 45 k-points) to 47 min (204 atoms, 36 k-points) on 32 vCPUs, summing to 3.9 h.", "r²SCAN relaxation in a fixed cell, 5 runs (spin-polarised, cell with vacuum): from 1.8 min (68 atoms, 6 k-points, 9 steps) to 17 min (136 atoms, 18 k-points, 6 steps) on 16 vCPUs, summing to 39 min.", "r²SCAN relaxation in a fixed cell, 2 runs (204 atoms, spin-polarised, cell with vacuum): 14 min (12 k-points, 5 steps) and 33 min (18 k-points, 8 steps) on 32 vCPUs (Intel Xeon).", "r²SCAN single point with band energies, 2 runs (204 atoms, spin-polarised, cell with vacuum): 29 min (25 k-points, bands at 12 k-points) and 38 min (36 k-points, bands at 17 k-points) on 32 vCPUs (Intel Xeon).", "r²SCAN single point with band energies (68 atoms, 8 k-points, bands at 1 k-point, spin-polarised): 30 s on 16 vCPUs (Intel Xeon).", "HSE06 single point, 2 runs (8 k-points, spin-polarised): 66 s (68 atoms) and 60 min (136 atoms, cell with vacuum) on 32 vCPUs.", "Together these used 264 vCPU-hours.", "These runs were for 7 cuts of its faces together."]}}